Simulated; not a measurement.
{"formula": "Cs2Ni(NO3)4", "space_group": "P-1", "property": "refractive index and optical absorption", "method": {"name": "r²SCAN+U by independent particles, moved to HSE06's gap, without excitons, local fields, phonons or spin–orbit coupling", "program": "dft", "known_error": "We have no test on magnets, and in our tests on 54 other crystals with direct gaps over 1.2 eV, it missed the refractive index measured below the gap by 3% on average."}, "notes": ["In a magnet one shift for all transitions is crude, and those within an ion's own shell, which colour many such crystals, are missing.", "The nitrate ion also absorbs light near 4.1 eV, by an excitation within the ion, which a band gap leaves out (in water at 303 nm: Holliman et al., 2017, Sci. Rep. 7, 11105).", "The onsets share the error of HSE06's gap. In our tests on 44 magnetic insulators of 3d metals, HSE06 missed the measured gap, mostly an edge of absorption, by 0.7 eV on average, and was usually too wide.", "The remaining notes are on the crystal's structure and ground state.", "In our tests on oxides of divalent Mn or Ni, the gap in r²SCAN with a U was mostly too narrow, by up to 1.8 eV.", "r²SCAN+U can choose the wrong magnetic order, or give one to a crystal that really has none."], "caution": "The crystal's structure or ground state is in some doubt; see the notes after the results.", "structure": {"cell": {"a": 6.262, "b": 7.762, "c": 13.317, "alpha": 88.46, "beta": 78.64, "gamma": 72.3}, "sites": [["Cs", "2i", 0.159, 0.2208, 0.0966], ["Cs", "2i", 0.3502, 0.2973, 0.4208], ["Ni", "2i", 0.4392, 0.7645, 0.2356], ["N", "2i", 0.0053, 0.8731, 0.3766], ["N", "2i", 0.242, 0.4661, 0.7052], ["N", "2i", 0.3068, 0.6525, 0.0935], ["N", "2i", 0.3157, 0.9609, 0.8102], ["O", "2i", 0.0708, 0.7129, 0.4007], ["O", "2i", 0.0946, 0.5854, 0.6749], ["O", "2i", 0.129, 0.9302, 0.3024], ["O", "2i", 0.1755, 0.0188, 0.5785], ["O", "2i", 0.1809, 0.0669, 0.878], ["O", "2i", 0.2295, 0.4242, 0.7982], ["O", "2i", 0.2452, 0.5998, 0.0221], ["O", "2i", 0.3088, 0.8061, 0.7962], ["O", "2i", 0.3052, 0.5753, 0.1784], ["O", "2i", 0.3803, 0.7904, 0.0871], ["O", "2i", 0.4256, 0.3752, 0.6442], ["O", "2i", 0.476, 0.0086, 0.7505]], "relaxed_in": "r²SCAN+U (U = 2.4 eV on Ni)", "starting_structure": "a calculated one from the Materials Project"}, "values": {"refractive_index_at_long_wavelengths": 1.6, "electronic_permittivity": 2.56, "refractive_index_at_589_nm": 1.62, "refractive_index_at_589_nm_by_polarisation": {"at 26° from a": 1.56, "nearly perpendicular to the ac plane": 1.65, "at 36° from c": 1.65}, "birefringence_at_long_wavelengths": 0.088, "birefringence_at_589_nm": 0.093, "abbe_number": 40, "onset_of_direct_absorption_at_1_per_μm_eV": 5.45, "onset_above_band_gap_eV": 0.45, "onset_of_direct_absorption_at_10_per_μm_eV": 5.82, "direct_absorption_at_589_nm_per_μm": 0, "efficiency_of_an_ideal_solar_cell_0.5_μm_thick_by_direct_absorption_percent": 0.0}, "ground_state": {"method": "r²SCAN+U", "program": "dft", "energy_above_hull_meV_per_atom": 0, "magnetic_order": "ferromagnetic", "kind_of_order_is_decided_in_this_method": false}, "notes_on_the_results": {"notes": ["Every transition is moved up by 1.47 eV, which makes the least direct gap 5.01 eV, as in HSE06. That is also its band gap, to within 0.02 eV.", "The transition across r²SCAN+U's least direct gap, at Γ, is forbidden or nearly so: its Kane energy 2|p|²/m is under 0.01 eV. The first transition at that point whose mean Kane energy is 1 eV or more lies 1.51 eV higher.", "Direct absorption that is under 1 per μm, but can still matter in a thick piece, begins at the least direct gap of 5.01 eV.", "Some polarisation reaches 1 per μm at 5.32 eV, and at 5.69 eV all of them do, a spread of 0.38 eV. The first polarisation lies at 49° from a and the last at 18° from c, 69° apart. In between, the strongest absorption falls back to 1.8 per μm, at 5.54 eV.", "Up to 12 eV, the mean ε₂, smoothed, has peaks of 0.50 at 5.9 eV, 6.8 at 7.1 eV and 0.34 at 8.9 eV.", "The remaining notes are on the crystal's structure and ground state.", "The magnetic order is undecided, since the lowest states are too close to rank with confidence."]}, "run_times": {"this_property": ["HSE06 single point with band energies (38 atoms, 12 k-points, bands at 7 k-points, spin-polarised): 74 s on 32 vCPUs (AMD EPYC).", "r²SCAN+U single point with independent-particle optics, 2 runs (38 atoms, 80 k-points, spin-polarised): 3.0 min (1 k-point for the optics, 79 empty bands) and 38 min (134 empty bands) on 16 vCPUs (AMD EPYC).", "Together these used 12 vCPU-hours."]}}